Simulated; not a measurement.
{"formula": "Ba2Co2AlF11", "space_group": "P3_2", "property": "orbital make-up of the electronic states", "method": {"name": "r²SCAN+U (U = 2.3 eV on Co), with Löwdin's projections of the states", "program": "our DFT code", "known_error": "In our tests on eleven compounds of Cr to Ni, VASP's U, which acts on other orbitals than our DFT code's, gave the d states 1 to 9 points more of the valence edge, in one made the lowest empty state another band's, and moved the d states' centre up by up to 0.4 eV and the anion's p down by up to 0.6 in the five where those were compared, while another choice of orbitals often changes a share by 10 to 60% of itself."}, "notes": ["Our DFT code projects the states on free atoms' orbitals, made orthogonal by Löwdin's method, and our own script averages over energy, so counts and shares are approximate.", "A shell's centre is the mean energy of the middle 80% of its filled states, over all its element's atoms, and its marks are the means around their 10% and 90% points. Its count includes its share of the bonds, so a formally empty shell has one too.", "What a shell has below the lowest energy that is counted, as in the 2s bands of N, O and F, is left out, so its count can be short.", "Energies are from the valence-band top, and states are counted down to −12 eV, or −17 for Ba 5p. A shell may have gaps between its marks, so its centre is a mean and needn't be a level. Weight in a distant band can pull a mark far out, and the centre too.", "The U lowers the filled states of the shell that it acts on and raises the empty ones, so these figures depend on its size.", "The shares of the highest filled and the lowest empty state are means over any states that are degenerate with them. Those within 0.3 eV can differ, since a flatter band nearby can outweigh that state.", "The rest of the states lies in shells that aren't named, such as most elements' outer s, or in no orbital, as between the atoms. Most metals' empty p shells aren't projected on, so their neighbours' counts and shares take in part of that weight.", "The empty d shell of Ba is projected on for the shares, and not for the counts.", "The d shell of Ba is wide enough to take in part of the neighbours' states, so its weight in the filled states can be too high.", "These states are calculated without spin–orbit coupling, which would split Ba 5p.", "The remaining notes are on the crystal's structure and ground state.", "In our tests on five chlorides and bromides, the gap in r²SCAN with a U was up to 1.5 eV too narrow. We have tested no fluoride, whose gap may be several eV too narrow.", "r²SCAN+U can choose the wrong magnetic order, or give one to a crystal that really has none."], "caution": "The crystal's structure or ground state is in some doubt; see the notes after the results.", "values": {"filled_shells": {"Ba 5p": {"electrons_per_atom": 6.0, "centre_eV": -10.56, "lower_mark_eV": -10.8, "upper_mark_eV": -9.4}, "Co 3d": {"electrons_per_atom": 7.1, "centre_eV": -2.29, "lower_mark_eV": -5.4, "upper_mark_eV": -0.2}, "Al 3p": {"electrons_per_atom": 0.5, "centre_eV": -5.39, "lower_mark_eV": -7.0, "upper_mark_eV": -3.8}, "F 2p": {"electrons_per_atom": 5.8, "centre_eV": -3.81, "lower_mark_eV": -5.7, "upper_mark_eV": -2.3}}, "shares_within_0.3_eV_of_the_valence_band_top_percent": {"Co 3d": 84, "F 2p": 15, "the rest": 1}, "shares_within_0.3_eV_of_the_conduction_band_bottom_percent": {"Co 3d": 95, "F 2p": 4, "the rest": 1}, "shares_of_the_highest_filled_state_percent": {"Co 3d": 84, "F 2p": 15, "the rest": 1}, "shares_of_the_lowest_empty_state_percent": {"Co 3d": 95, "F 2p": 3, "the rest": 1}}, "structure": {"cell": {"a": 7.318, "c": 14.135}, "sites": [["Ba", "3a", 0.0159, 0.1725, 0], ["Ba", "3a", 0.5266, 0.2028, 0.802], ["Co", "3a", 0.1042, 0.4783, 0.7455], ["Co", "3a", 0.3286, 0.3138, 0.5867], ["Al", "3a", 0.1674, 0.5054, 0.2644], ["F", "3a", 0.0329, 0.1781, 0.5474], ["F", "3a", 0.0842, 0.3971, 0.1525], ["F", "3a", 0.0707, 0.7253, 0.0548], ["F", "3a", 0.0756, 0.6023, 0.6049], ["F", "3a", 0.2171, 0.564, 0.8906], ["F", "3a", 0.2288, 0.5879, 0.3865], ["F", "3a", 0.2489, 0.0084, 0.6457], ["F", "3a", 0.3099, 0.1219, 0.1128], ["F", "3a", 0.4259, 0.3911, 0.9408], ["F", "3a", 0.4141, 0.3245, 0.4498], ["F", "3a", 0.5746, 0.2008, 0.2904]], "relaxed_in": "r²SCAN+U (U = 2.3 eV on Co)", "starting_structure": "a calculated one from the Materials Project"}, "ground_state": {"method": "r²SCAN+U", "program": "our DFT code", "energy_above_hull_meV_per_atom": 32, "magnetic_order": "ferrimagnetic", "kind_of_order_is_decided_in_this_method": false}, "notes_on_the_results": {"notes": ["The highest energy at which Ba 5p holds most of the states is −10.35 eV, and the next band begins 3.35 eV above that.", "The remaining notes are on the crystal's structure and ground state.", "The magnetic order is undecided, since the lowest states are too close to rank with confidence. Its opposed Co moments are equal, as in an antiferromagnet, and it counts as ferrimagnetic only because no symmetry relates their sites.", "The electrons with a U may settle in several states, and this is the lowest that a search found in this cell."]}, "run_times": {"this_property": ["Our DFT code, r²SCAN+U single point with density of states, 2 runs (48 atoms, 48 k-points, 324-point k-mesh for the density of states, spin-polarised): 23 to 28 min each on 16 vCPUs.", "Of these, the runs added for the analysis of the shells (methods run: r²SCAN+U) used 6.1 vCPU-hours.", "Of these, the runs added for the analysis of the band edges (methods run: r²SCAN+U) used 7.3 vCPU-hours.", "A calculation may also rest on runs that weren't added for it."]}}